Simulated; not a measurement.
{"series": "Ru(C6H6)(chd)* → Ru(cyclo[CCHCHCHCHCH])(chd)* + H* (chd is 1,3-cyclohexadiene, C6H8) (C6H6 is benzene, C6H6) on Ru(0001)", "what_changes": "the layer that covers the face", "about": "These values are gathered from the members' own records, and the series may have further members that aren't given here. A pair of members is compared in the methods that have both. The methods disagree on it if two put it in opposite orders, each by more than any stated margin, and it's otherwise too close to tell if one is within that margin. Signs are counted likewise. A percentage is null where the mean size is within the margin. Agreement between methods doesn't show that they're right.", "quantities": [{"quantity": "the top above the free molecule, in eV", "methods_and_checks": ["Plane-wave PAW DFT. rev-vdW-DF2 made the structures and vibrations, from starts that learned potentials proposed, and r²SCAN+rVV10, optB88-vdW and RPBE are single points on those structures. optB88-vdW is close kin to rev-vdW-DF2, so their agreement shows little. RPBE has no dispersion, so it binds large fragments too weakly, to the slab and to each other. A star marks what is adsorbed. Energies are electronic, with no zero-point energy unless they say so. PET-MAD ran with D3 dispersion. A covered cell keeps its whole layer, and no barrier to getting through that is counted. Against 15 barriers of small molecules on Ru, Rh, Ir and NiAl, derived from measurements (three are those of functionals that match molecular beams, one of them RPBE), the mean absolute error was 0.41 eV (46% of the mean size) in rev-vdW-DF2, 0.50 (55%) in r²SCAN+rVV10, 0.35 (39%) in optB88-vdW and 0.16 (18%) in RPBE. On average rev-vdW-DF2 put the 7 from the gas 0.56 eV (77%) too low, the 5 splittings on the surface 0.29 eV (31%) too low and the 3 recombinations 0.28 eV (22%) too high. In rev-vdW-DF2, 29 differences between them of over 0.2 eV (0.87 on average) were 58% off, and 86% had the right sign. So rev-vdW-DF2 missed our pass mark (0.2 eV and 25%, with differences under 50% off and 85% right in sign). RPBE met it. Trends between faces are barely tested. No measured case had a halogen, a precursor or a large ligand, or was on Mo or a silicide. That check is of clean faces. Among spectators only two values were checked, water's binding among O on Ru and CO's barrier to burning among O on Rh (with 0.44 of a layer, against the measured 0.5), and the mean absolute error was 0.18 eV (20% of the mean size) in rev-vdW-DF2, 0.33 (37%) in r²SCAN+rVV10, 0.18 (21%) in optB88-vdW and 0.27 (30%) in RPBE. These are too few for a pass."], "members": [{"member": "none", "rev-vdW-DF2": -1.06, "r²SCAN+rVV10": -1.41, "optB88-vdW": -0.97, "RPBE": 0.73}, {"member": "C6H6*, 2 in the cell, or 1.3 a nm² (C6H6 is benzene, C6H6)", "note": "Its own record lists doubts.", "rev-vdW-DF2": -0.61, "r²SCAN+rVV10": -0.88, "optB88-vdW": -0.59, "RPBE": 1.29}, {"member": "chd*, 2 in the cell, or 1.3 a nm² (chd is 1,3-cyclohexadiene, C6H8)", "note": "Its own record lists doubts.", "rev-vdW-DF2": -0.61, "r²SCAN+rVV10": -0.83, "optB88-vdW": -0.64, "RPBE": 1.29}, {"member": "CN*, 4 in the cell, or 2.5 a nm²", "note": "Its own record lists doubts.", "rev-vdW-DF2": -1.33, "r²SCAN+rVV10": -1.65, "optB88-vdW": -1.27, "RPBE": 0.72}, {"member": "CO*, 6 in the cell, or 3.8 a nm²", "note": "Its own record lists doubts.", "rev-vdW-DF2": -1.1, "r²SCAN+rVV10": -1.4, "optB88-vdW": -1.08, "RPBE": 0.87}, {"member": "NH*, 6 in the cell, or 3.8 a nm²", "note": "Its own record lists doubts.", "rev-vdW-DF2": -0.35, "r²SCAN+rVV10": -0.64, "optB88-vdW": -0.3, "RPBE": 1.38}, {"member": "O*, 8 in the cell, or 5.0 a nm²", "note": "Its own record lists doubts.", "rev-vdW-DF2": -1.07, "r²SCAN+rVV10": -1.37, "optB88-vdW": -1.01, "RPBE": 0.9}, {"member": "CO*, 12 in the cell, or 7.5 a nm²", "note": "Its own record lists doubts.", "rev-vdW-DF2": -0.98, "r²SCAN+rVV10": -1.17, "optB88-vdW": -0.79, "RPBE": 1.97}, {"member": "H*, 12 in the cell, or 7.5 a nm²", "note": "Its own record lists doubts.", "rev-vdW-DF2": -0.78, "r²SCAN+rVV10": -1.09, "optB88-vdW": -0.7, "RPBE": 0.98}, {"member": "NH*, 12 in the cell, or 7.5 a nm²", "note": "Its own record lists doubts. ", "rev-vdW-DF2": 0.11, "r²SCAN+rVV10": -0.18, "optB88-vdW": -0.02, "RPBE": 1.75}, {"member": "O*, 12 in the cell, or 7.5 a nm²", "note": "Its own record lists doubts.", "rev-vdW-DF2": -0.51, "r²SCAN+rVV10": -0.72, "optB88-vdW": -0.5, "RPBE": 1.47}, {"member": "H*, 16 in the cell, or 10.1 a nm²", "note": "Its own record lists doubts.", "rev-vdW-DF2": -0.73, "r²SCAN+rVV10": -1.02, "optB88-vdW": -0.65, "RPBE": 1.02}], "agreement": {"margin": 0.05, "all methods but RPBE": {"on_each_member's_sign": {"agree": 11, "disagree": 1}, "on_each_pair's_order": {"agree": 60, "disagree": 0, "too_close_to_tell": 6}}, "all methods": {"on_each_member's_sign": {"agree": 0, "disagree": 12}, "on_each_pair's_order": {"agree": 51, "disagree": 9, "too_close_to_tell": 6}}, "r²SCAN+rVV10 against rev-vdW-DF2": {"on_each_member's_sign": {"agree": 11, "disagree": 1}, "on_each_pair's_order": {"agree": 61, "disagree": 0, "too_close_to_tell": 5}, "mean_difference": -0.278, "mean_absolute_difference_as_percent_of_the_mean_size": 36.1, "mean_absolute_difference_in_changes_between_members_as_percent_of_their_mean_size": 11.9}, "optB88-vdW against rev-vdW-DF2": {"on_each_member's_sign": {"agree": 11, "disagree": 0, "too_close_to_tell": 1}, "on_each_pair's_order": {"agree": 60, "disagree": 0, "too_close_to_tell": 6}, "mean_difference": 0.0417, "mean_absolute_difference_as_percent_of_the_mean_size": 8.9, "mean_absolute_difference_in_changes_between_members_as_percent_of_their_mean_size": 18.4}, "RPBE against rev-vdW-DF2": {"on_each_member's_sign": {"agree": 1, "disagree": 11}, "on_each_pair's_order": {"agree": 52, "disagree": 8, "too_close_to_tell": 6}, "mean_difference": 1.95, "mean_absolute_difference_as_percent_of_the_mean_size": 253.1, "mean_absolute_difference_in_changes_between_members_as_percent_of_their_mean_size": 68.5}}}]}